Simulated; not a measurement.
{"formula": "Y2Bi", "space_group": "P4/nmm", "property": "magnetic moments under pressure", "method": {"name": "r²SCAN+rVV10, from cells of slightly less and more volume with the shape and atoms relaxed, at 0 K", "program": "dft", "known_error": "In our tests of r²SCAN on three strongly magnetic metals, the net moment's fall with pressure was within 12% of the measured one in two of them, but three times too small in YFe₂, and in 29 crystals whose d ln m/d ln V was 1 or more, another meta-GGA found no magnetic order in half, and typically differed by a factor of two in the rest."}, "notes": ["The values leave out spin–orbit coupling."], "caution": "The crystal's structure or ground state is in some doubt; see the notes after the results.", "values": {"log_moment_slope_with_log_volume": 1.81, "hydrostatic_bulk_modulus_GPa": 59.7}, "structure": {"origin_choice": 2, "cell": {"a": 4.529, "c": 8.587}, "sites": [["Y", "2a", 0.75, 0.25, 0], ["Y", "2c", 0.25, 0.25, 0.3497], ["Bi", "2c", 0.25, 0.25, 0.7187]], "relaxed_in": "r²SCAN+rVV10", "starting_structure": "a calculated one from the Open Quantum Materials Database"}, "ground_state": {"method": "r²SCAN+rVV10", "program": "dft", "energy_above_hull_meV_per_atom": 1, "magnetic_order": "ferromagnetic", "kind_of_order_is_decided_in_this_method": false}, "notes_on_the_results": {"notes": ["With 2% less and more volume (steps of 0.02 in ln V), and the shape and atoms relaxed, in the same magnetic order, the pressure changes by +1.24 and −1.14 GPa, which is a bulk modulus of 59.7 GPa. Each 1% of volume changes a by 0.37% and c by 0.26%.", "The integral of the spin density's size, which is 0.16 μB per atom, changes by −3.69% when squeezed and by +3.55% when stretched, so d ln m/d ln V is 1.81. The net moment changes by −0.005 and +0.006 μB per formula unit.", "The remaining notes are on the crystal's structure and ground state.", "Learned potentials relaxed some other structures of this formula and put them higher, and DFT didn't calculate them, so one may still be lower.", "The magnetic order is undecided, since the lowest states are too close to rank with confidence. DFT often gives a metal weak moments that the real one lacks, so this one's may not be real."]}, "run_times": {"this_property": ["r²SCAN+rVV10 relaxation in a fixed cell, 5 runs (6 atoms, 486 k-points, spin-polarised): from 13 s (2 steps) to 24 s (4 steps) on 16 vCPUs (AMD EPYC), summing to 88 s."]}}